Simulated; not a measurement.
{"film": "amorphous In–Zn oxide (In:Zn = 5:1)", "defect": "an added O₂ molecule", "series": "O₂ molecules in amorphous In–Zn oxide (In:Zn = 5:1), from site to site", "method": "Plane-wave PAW DFT in our DFT code, at the one k-point (¼, ¼, ¼) and at the film's own fixed lattice. r²SCAN found the structures, with the middle of a smooth cutoff at 330 eV in the searches and then at 540 eV. HSE06, DD-PBE0 and HISS are single points at those structures, at 510 eV. DD-PBE0 has 1/ε∞ = 0.244 of exact exchange, by the film's calculated ε∞, and HISS is a double range-separated hybrid. An even number of electrons was relaxed without spin, and then tested for a lower magnetic state in r²SCAN, but not in the hybrids. \"HSE06, relaxed\" is no single point, but has each structure converged again in HSE06. At each charge DFT relaxed starting structures about the site. Where a first round of those gave a form of the wanted sort, with an even number of electrons, a learned potential proposed more. The lowest form of that sort was taken, which needn't be the lowest in the cell. Where hops were searched, it then settled, step by step, into any lower minimum that it reaches with its charge kept, either over less than 0.2 eV or, if that minimum is no hop away, by a way no higher than its lowest hop. The film wasn't annealed about it. The two added O stay bonded: as a molecule at 0, a superoxide at −1 and a peroxide at −2. Unlike other even forms, the molecule was relaxed with spin, as a triplet, and has to keep at least 1.4 of its spin of 2 on its own atoms. Two separate added O may lie lower, and so may the charge −4, as two oxide ions. The first starts lay within about 3.5 Å of the chosen O, and were followed wherever they relaxed to. No dispersion correction was added, which would lower a molecule's energy in the film. Its turning and rattling are treated as harmonic vibrations, which is crude in a wide void. A formation energy has the Fermi level at the same method's conduction edge, counts O from ½O₂ at rest, and has Kumagai and Oba's correction for a charge's images. A level (q/q′) is the Fermi level at which those charges' lowest forms tie. Unless they say otherwise, levels are counted from the same method's conduction edge in the perfect cell, with its atoms at rest, so a positive one is in the band. The valence edge is that cell's highest filled level, and a level under it means that the holes would rather be in the band. Two charges' forms may lie at different places, and what is calculated from both then includes the energy of that move. The edges are from a 2×2×2 mesh through Γ. Electrons that spread over more than a quarter of the atoms are the band's, and give no value. Atoms' charges and spins, lengths and harmonic wavenumbers are r²SCAN's, the last with all but the defect's own atoms held. A free energy adds the ideal gases, those atoms' modes and an O₂'s spin states, less the chosen O's three modes for each O of the film that those atoms include or replace, and no other change in the film's vibrations or edges. To see whether the glass itself had relaxed, each of r²SCAN's forms was undone and relaxed, which can miss a gain. A form one hop away wasn't, and may include one. It's the end of a hop that was recorded, and others may end lower. In, Ga and Zn count as bonded to O, F or N within 2.65, 2.35 and 2.5 Å, and to Cl within 0.35 more. Two anions are bonded within 2.1 Å, or 2.3 with Cl. A metal's count of O leaves out an added O₂. Its bond to O is broken or made if it passes that length by 0.15 Å on both sides. Coordinates are in Å from the middle of the defect's anions, or from the O that has most of a lone hole, as are a form's distances to the chosen site and to other forms. The film's change leaves out any atom that is added or taken out, with its bonds.", "film's_making": "The film is modelled by 7 cubic, periodic and stoichiometric cells of 174 atoms, with no surface and no hydrogen of their own. A learned potential cooled each from a melt, at 30 K/ps from 1,900 to 700 K, at no pressure. Most compositions were cooled more slowly, but those like this one then tend to crystallise. 1 more of this film's cells was dropped for beginning to crystallise. r²SCAN relaxed the cells to zero pressure, though a cube keeps a shear stress of about 1 GPa, and aged them: it put a vacancy (neutral, and +2) or a proton at each O, or a hydride beside each metal atom, relaxed, undid that and relaxed again, and kept any form that was over 0.04 eV lower with no O–O or metal–metal bond. A wider search can still find lower ones. A sputtered or ALD film isn't made so, and its structure may differ.", "known_errors": "At 30 sites of ten such defects in three compositions, r²SCAN's search was repeated with up to twice the starts and other random shakes. Of their 55 forms, 51 kept their energy within 0.05 eV. The other four differed by 0.3 to 0.5 eV (20 to 35% of r²SCAN's mean gap), two each way, so a search can miss a lower form. In cells four times as large, relaxed again in r²SCAN at the lower cutoff and with no new search, 55 formation energies moved by 0.13 eV, and 39 levels by 0.12 (root mean squares; both about 9% of that gap). Those of charged added O, of two holes and of two trapped electrons moved by up to 0.5. At the same structures, 16 r²SCAN levels differed in VASP by 0.04 eV, and 47 formation energies by 0.08 (root mean squares; 3 and 6% of that gap). From each method's conduction edge, 27 two-electron levels of added O, and of N, F or Cl in an O's place, lay on average 0.60 eV higher in r²SCAN than in the RPA with G₀W₀'s edge, and 0.42 higher in HSE06 (20 and 14% of G₀W₀'s gap). DD-PBE0's and HISS's differed from the RPA's by 2 and 4% of it (root mean squares).", "lab_check": "No energy or level of this defect in an amorphous film was compared with a measurement, so those and their trends with composition are unchecked. We found no sound measured energy of a peroxide of In, Ga or Zn. In crystals, the enthalpies of making Li₂O₂, SrO₂ and BaO₂ from their metals' oxides and O₂ were compared with measured ones, at 298 K and with r²SCAN's harmonic modes. HSE06's were too high by 0.29 eV for each added O (a root mean square; 49% of their size), which misses our bar of 0.2 eV, DD-PBE0's by 49%, HISS's by 41% and r²SCAN's by 27%. HSE06's changes between metals were off by 17% of the measured changes, within our bar of 50%. HSE06's gap of amorphous InGaZnO₄ is 21% under measured ones, and DD-PBE0's and HISS's are 8 to 9% over.", "cell": {"atoms": "In60 Zn12 O102", "side_Å": 13.25, "film's_density_g/cm³": 6.63}, "site": "cell 4, site 98, an O that was chosen beside its cell's widest void", "cell's_gap_eV": {"r²SCAN": 0.75, "HSE06": 1.75, "DD-PBE0": 2.38, "HISS": 2.64, "HSE06, relaxed": 1.83}, "calculated_static_permittivity_in_the_correction": 15.4, "charges": [{"charge": "0", "starting_structures": "28, of which 2 shared their charge with a band, or had another spin on the molecule", "it_is": "a triplet O₂ molecule", "bonds": ["O–O at 1.216 Å"], "its_anions": [{"atom": "O", "its_metals_(and_how_many_O_each_has)": "In at 2.64 Å (5 O)", "Bader_charge_e": -0.08, "spin": 0.87}, {"atom": "O", "its_metals_(and_how_many_O_each_has)": "In at 2.47 Å (5 O)", "Bader_charge_e": -0.08, "spin": 0.88}], "from_the_chosen_site_Å": 4.57, "film's_change": {"furthest_move": "O by 0.43 Å"}, "atoms_within_3.5_Å_xyz": "O 0.21 0.51 -0.27; O -0.21 -0.51 0.27; O 2.07 -1.53 -0.24; In -2.42 -0.05 1.27; O -1.26 1.68 1.84; O -2.69 0.82 -0.61; In 2.87 0.42 -0.37; O -0.58 -1.70 -2.36; In -1.47 2.48 -0.76; O -0.94 1.31 -2.67; O 2.28 2.08 0.72; In 1.14 -2.60 -1.70; O 2.17 1.87 -1.86", "its_own_atoms'_wavenumbers_cm⁻¹": [1475, 278, 237, 119, 117, 80], "formation_energy_eV": {"r²SCAN": 0.5, "HSE06": 0.96, "DD-PBE0": 0.95, "HISS": 0.86, "HSE06, relaxed": 0.92}, "to_add_for_a_free_energy_eV": {"against": "0.2 bar of O₂", "100 °C": 0.63, "250 °C": 0.86}}, {"charge": "−1", "starting_structures": "14, of which 1 shared their charge with a band, or had another spin on the molecule", "it_is": "a superoxide ion", "bonds": ["O–O at 1.320 Å"], "its_anions": [{"atom": "O", "its_metals_(and_how_many_O_each_has)": "In at 2.30 Å (5 O)", "Bader_charge_e": -0.38, "spin": 0.48}, {"atom": "O", "its_metals_(and_how_many_O_each_has)": "In at 2.36 Å (5 O), In at 2.47 Å (4 O)", "Bader_charge_e": -0.39, "spin": 0.47}], "from_the_chosen_site_Å": 4.67, "film's_change": {"furthest_move": "O by 0.66 Å", "move_over_0.5_Å": "1 O", "bonds_broken": "1 In–O"}, "atoms_within_3.5_Å_xyz": "O -0.24 -0.48 0.38; O 0.24 0.48 -0.38; In -2.41 -0.09 1.02; In 2.59 0.34 -0.56; O -1.38 1.70 1.71; O 2.14 -1.72 -0.48; In -1.32 2.29 -1.02; O -2.78 0.84 -0.81; O -0.68 -1.74 -2.56; O 2.42 2.11 0.50; O -0.99 1.24 -2.93; In 2.20 -1.98 1.58; In 1.03 -2.64 -1.89; O 2.07 1.87 -2.07; In -0.47 0.83 3.37", "its_own_atoms'_wavenumbers_cm⁻¹": [1192, 441, 301, 203, 177, 142], "highest_filled_Kohn–Sham_level,_where_it's_over_the_valence_edge_and_lies_at_the_defect,_from_the_conduction_edge_eV": {"r²SCAN": -0.43, "HSE06": -1.49, "DD-PBE0": -2.12, "HSE06, relaxed": -1.5}, "formation_energy_eV": {"r²SCAN": 0.2, "HSE06": 0.39, "DD-PBE0": 0.1, "HISS": -0.25, "HSE06, relaxed": 0.25}, "of_which_the_images'_correction_in_r²SCAN_eV": 0.06, "to_add_for_a_free_energy_eV": {"against": "0.2 bar of O₂", "100 °C": 0.7}}, {"charge": "−2", "starting_structures": "40", "it_is": "a peroxide ion", "bonds": ["O–O at 1.489 Å"], "its_anions": [{"atom": "O", "its_metals_(and_how_many_O_each_has)": "In at 2.19 Å (4 O), In at 2.47 Å (5 O)", "Bader_charge_e": -0.67}, {"atom": "O", "its_metals_(and_how_many_O_each_has)": "In at 2.22 Å (4 O), In at 2.27 Å (5 O), In at 2.28 Å (5 O)", "Bader_charge_e": -0.75}], "from_the_chosen_site_Å": 4.1, "film's_change": {"furthest_move": "O by 2.31 Å", "move_over_0.5_Å": "2 O, 3 Zn and 3 In", "bonds_broken": "6 In–O and 4 Zn–O", "bonds_made": "3 In–O and 5 Zn–O"}, "atoms_within_3.5_Å_xyz": "O -0.58 0.41 0.24; O 0.58 -0.41 -0.24; In 2.13 1.15 -0.49; In -0.08 1.52 2.05; In 1.73 -1.51 1.39; In 0.42 -2.01 -1.84; O 0.44 -0.50 2.94; O 1.27 2.68 0.79; In -2.92 0.26 1.01; O 2.90 0.33 1.25; O -1.32 -1.27 -2.67; O -1.99 2.23 1.49; O 1.26 2.49 -1.90; O -1.11 -3.18 -0.76", "its_own_atoms'_wavenumbers_cm⁻¹": [828, 466, 380, 343, 260, 220], "formation_energy_eV": {"r²SCAN": 0.29, "HSE06": 0.49, "DD-PBE0": -0.08, "HISS": -0.49}, "of_which_the_images'_correction_in_r²SCAN_eV": 0.24, "to_add_for_a_free_energy_eV": {"against": "0.2 bar of O₂"}}], "between_the_charges'_forms_in_r²SCAN_Å": {"0 and −1": 0.2, "0 and −2": 1.0, "−1 and −2": 0.9}, "levels_from_the_conduction_edge_eV": {"(0/−2)": {"r²SCAN": -0.1, "HSE06": -0.23, "DD-PBE0": -0.51, "HISS": -0.68}, "(0/−1)": {"r²SCAN": -0.3, "HSE06": -0.57, "DD-PBE0": -0.85, "HISS": -1.11, "HSE06, relaxed": -0.66}, "(−1/−2)": {"r²SCAN": 0.1, "HSE06": 0.1, "DD-PBE0": -0.18, "HISS": -0.24}}, "correlation_energy_U,_the_second_electron's_level_less_the_first's_eV": {"r²SCAN": 0.4, "HSE06": 0.67, "DD-PBE0": 0.67, "HISS": 0.87}, "stablest_of_these_charges_at_the_conduction_edge,_before_any_hop": {"r²SCAN": "−1", "HSE06": "−1", "DD-PBE0": "−2", "HISS": "−2"}, "those_methods_agree_on_it": false, "notes": ["At charge −2, relaxing in HSE06 led to another structure, with a move of 0.5 Å, so that has no value.", "At charge −2, the film doesn't go back once the defect is undone, but in r²SCAN stays 0.45 eV over where it began."], "note_on_the_runs": "A run of rough relaxations has up to four, with the time of all and the steps of the longest.", "run_times": ["rough r²SCAN relaxations of a search, in our DFT code, 7 runs (176 atoms): 833 to 2,354 s each on 8 vCPUs (AMD EPYC 9755, Intel Xeon).", "rough r²SCAN relaxations of a search, in our DFT code, 28 runs (174 to 176 atoms): 64 to 1,350 s each on 4 vCPUs (AMD EPYC, Intel Xeon).", "relaxations with a learned potential, and not DFT, 2 runs (176 atoms): 7 to 8 s each on one shared H100.", "r²SCAN relaxation and single point, in our DFT code (176 atoms): 757 s on 16 vCPUs (AMD EPYC).", "single points in HSE06, DD-PBE0, HISS, with the search for lower states, in our DFT code, 3 runs (176 atoms): 41 to 355 s each on one H100.", "HSE06 relaxation and single point, in our DFT code, 3 runs (176 atoms): 24 to 81 s each on one H100.", "r²SCAN force constants by finite differences, in our DFT code, 4 runs (174 to 176 atoms): 242 to 912 s each on 8 vCPUs (AMD EPYC).", "r²SCAN relaxation and single point, in our DFT code, 3 runs (174 to 176 atoms): 195 to 682 s each on 8 vCPUs (AMD EPYC, Intel Xeon).", "the molecule O₂ in each method, in our DFT code (2 atoms): 76 s on one H200.", "rough r²SCAN relaxations of a search, in our DFT code (174 atoms): 12 s on one H200.", "r²SCAN relaxation and single point, in our DFT code (174 atoms): 16 s on one H200.", "single points in HSE06, DD-PBE0, HISS, with the search for lower states, in our DFT code (174 atoms): 54 s on one H200.", "HSE06 relaxation and single point, in our DFT code (174 atoms): 27 s on one H200.", "single points in r²SCAN, HSE06, DD-PBE0, HISS, with the search for lower states, in our DFT code (174 atoms): 130 s on one H200.", "single points in HSE06, with the search for lower states, in our DFT code (174 atoms): 44 s on one H200."]}